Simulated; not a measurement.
{"formula": "Tl4SeCl2", "space_group": "I-42d", "property": "electric field gradients and quadrupole couplings", "method": {"name": "r²SCAN+rVV10", "program": "dft", "known_error": "In our tests on 74 crystals, 83 quadrupole couplings of various elements lay typically 10% from the measured ones, and within 25% four times in five, though small ones can be far off."}, "notes": ["The gradients are for atoms at rest. Vzz is the tensor's principal value of largest size. A coupling is the size of eQVzz/h, for the isotope's tabulated quadrupole moment Q (Stone, IAEA, INDC(NDS)-0833, 2021).", "Spin–orbit coupling is left out, which can move the gradients at and beside Tl. In our tests it moved some heavy elements' by next to nothing, and Bi's in Bi₂Se₃ by over half.", "We haven't compared a gradient at Tl with measurement, so the known error doesn't cover it.", "The remaining notes are on the crystal's structure and ground state.", "Without spin–orbit coupling, the gap in r²SCAN+rVV10 of a halide of Tl or Pb is typically about 10% too narrow.", "With spin–orbit coupling a gap in r²SCAN+rVV10 is usually too narrow, so it needn't be nearer the real one than the gap without."], "structure": {"cell": {"a": 9.33, "c": 9.664}, "sites": [["Tl", "16e", 0.069, 0.1803, 0.3022], ["Se", "4a", 0, 0, 0], ["Cl", "8d", 0.3572, 0.25, 0.125]], "relaxed_in": "r²SCAN+rVV10", "starting_structure": "a calculated one from the Alexandria database"}, "values": {"sites": {"Tl": {"Vzz_1e21_V_per_m2": -14.0, "asymmetry": 0.24}, "Se": {"Vzz_1e21_V_per_m2": -3.22, "asymmetry": 0.0}, "Cl": {"Vzz_1e21_V_per_m2": 1.2, "asymmetry": 0.67, "Vzz_axis": "at 16° to its shortest bond (to Tl)", "isotope": "35Cl", "quadrupole_coupling_size_MHz": 2.37, "highest_NQR_line_MHz": 1.27}}}, "ground_state": {"method": "r²SCAN+rVV10", "program": "dft", "energy_above_hull_meV_per_atom": 34, "magnetic_order": "none"}, "notes_on_the_results": {"notes": ["By Löwdin's projections, Cl's p orbital along the axis of Vzz holds 1.78 electrons, and the two across it 1.81 each on average. These counts move charge from anions to cations, so they compare only between sites with like neighbours, and to about 0.03 electron. In our tests an imbalance of under 0.2 electron followed the gradient poorly."]}, "run_times": {"this_property": ["r²SCAN+rVV10 single point with electric field gradients (14 atoms, 5×5×5 k-mesh): 45 s on 4 vCPUs (Intel Xeon).", "r²SCAN+rVV10 single point (14 atoms, 5×5×5 k-mesh): 52 s on 4 vCPUs (Intel Xeon).", "Together these used 6.5 vCPU-minutes."]}}